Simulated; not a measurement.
{"formula": "BaInAl", "space_group": "Pnma", "property": "optical response and colour of a metal", "method": {"name": "r²SCAN", "program": "dft", "known_error": "In our tests on 21 metals, its reflectance near 633 nm missed the measured one by 4 percentage points in the median, but by 19 to 28 in copper, TiN and AuAl₂, and in an earlier test by 38 in VN."}, "notes": ["The spectrum is that of independent particles, without local fields or spin–orbit coupling. The free electrons' damping isn't calculated, but taken as 0.1 eV. The transitions between bands are smeared by 0.1 eV, and their lifetimes, which would smooth peaks and dips, are left out.", "A reflectance is a flat surface's at normal incidence, and the colour is that of its mirror reflection in daylight. They and ε are means over polarisations. The film is free-standing and has that mean ε, and the sunlight is AM1.5G. The sphere is far smaller than the wavelength, and a value for a range is a mean over photon energy.", "The lowest plasmon is taken as the first energy at which ε₁ rises through zero with an ε₂ under 2, or under 5 if that zero is sharp. The strongest peak of energy loss can lie far higher. Over 8 eV ε₁ often grazes zero, so the plasmon can be many eV wide, and another zero could have counted. Its energy hasn't been tested against measurement."], "values": {"unscreened_plasma_energy_of_free_electrons_eV": 1.91, "least_unscreened_plasma_energy_over_polarisations_eV": 1.49, "polarisation_of_plasmon_and_onset": "along b", "lowest_plasmon_eV": 10.76, "interband_onset_eV": null, "reflectance_percent": {"450 nm": 62, "550 nm": 57, "633 nm": 58, "650 nm": 58}, "permittivity_at_633_nm": {"ε1": 4.4, "ε2": 30}, "interband_ε2": {"0.5 eV": 25, "0.75 eV": 21, "1 eV": 19, "1.25 eV": 28, "1.5 eV": 31, "2 eV": 29, "3 eV": 17, "5 eV": 3.7}, "colour_CIELAB": {"L*": 81, "a*": 2, "b*": -3, "C*": 3}, "sunlight_absorbed_by_an_opaque_piece_percent": 43, "daylight_through_a_10_nm_film_percent": 16, "width_of_hyperbolic_range_eV": 0.0, "absorption_of_a_small_sphere_in_water_um2_per_um3": {"400 to 700 nm": 11, "700 to 1350 nm": 3.4}, "mean_interband_ε2_from_800_to_2500_nm": 24}, "structure": {"cell": {"a": 8.532, "b": 5.113, "c": 8.217}, "sites": [["Ba", "4c", 0.0026, 0.25, 0.1942], ["In", "4c", 0.1779, 0.25, 0.5917], ["Al", "4c", 0.3259, 0.25, 0.9107]], "relaxed_in": "r²SCAN", "starting_structure": "a calculated one from the Alexandria database"}, "ground_state": {"method": "r²SCAN", "program": "dft", "energy_above_hull_meV_per_atom": 13, "magnetic_order": "none"}, "notes_on_the_results": {"notes": ["The free electrons' plasma energy is 1.91 eV (1.5 along a, 2.4 along b and 1.8 along c). The plasmon is given for light polarised along b, where the crystal conducts best. That polarisation's ε₁ first rises through zero at 0.37 eV, but with an ε₂ of 48 that is too damped to count as a plasmon. The lowest zero that is sharp, or has little loss, is the plasmon at 10.76 eV.", "Up to 8 eV, the mean ε₂ of the transitions between bands has a local peak of 32 at 1.4 eV. For light polarised along b, the ε₂ of the transitions between bands is already over 1 at 0.3 eV, the lowest energy that is looked at, so no onset is given. A clear window, in which it stays under 1 just above the plasmon, is looked for only where the plasmon lies under 5 eV.", "At 633 nm, depending on the polarisation, it reflects 59% along a, 56% along b and 59% along c, a contrast of 3 points.", "The absorption of a small sphere of it in water has no strong, clear peak between 0.5 and 5 eV, but rises to 146 μm² per μm³ by 5 eV. The sphere's plasmon needs ε₁ near −3.5 and a small ε₂.", "From 2.19 eV to 2.41 eV, ε₁ is negative for one polarisation and positive for another, and that is the widest of several such stretches. But to count as hyperbolic it has to be larger in size than ε₂ in both, and no such range is 0.05 eV wide. Within that stretch it comes nearest at 2.32 eV, where ε is −1.9 + 24i along a, −1.3 + 23i along b and 1.2 + 26i along c."]}, "run_times": {"this_property": ["r²SCAN single point with independent-particle optics (12 atoms, 168 k-points, 84-point k-mesh for the optics, 171 bands, k·p interpolation between the k-points): 3.4 min on 4 vCPUs (Intel Xeon)."]}}